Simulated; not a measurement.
{"material": "HfO2 with Ti on 6.25% of the cation sites, as a (001) film at +1% biaxial strain", "series": ["Fluorite oxides with 2 Ti on cation sites, in a cell of 32 formula units, as a (001) film at +1% strain: the host changes", "HfO2 with 2 X on cation sites, in a cell of 32 formula units, as a (001) film at +1% strain: the element X changes", "HfO2 with 2 Ti on cation sites, in a cell of 32 formula units, as a (001) film: the strain changes"], "method": "Plane-wave PAW DFT in our DFT code, with static nuclei, in a neutral periodic cell of 32 formula units, Hf30Ti2O64. Structures were searched with the learned potential PET-MAD, which also proposed the steps, and relaxed on r²SCAN+rVV10's forces at the k-point (¼, ¼, ¼). Values in r²SCAN, PBEsol and LDA are each relaxed again in that functional, on its own lattice, and HSE06's are single points on the r²SCAN+rVV10 structures. Energies, gaps and charges are taken on four k-points that include Γ, after a search for lower electronic states, which also tries spin in the main method, and in the others if the gap is narrow. A gap is between the last filled and the first empty level there, a defect's included. The smooth cutoff is centred at 570 eV, or 510 eV in HSE06. The film is a bulk cell with no surfaces, whose plane is held at this strain from the same composition's stress-free polar phase (positive is tensile). It can stretch and shear out of that plane. The polar phase's long axis is a, its polar and spacer layers alternate along b, and its polar axis is c. Space groups are those of the pure oxides. The starting state was tested for a plateau by relaxing its atoms further, towards 0.001 eV/Å, and then its cell if they moved, and any fall of over 0.5 meV per formula unit was kept. The reversed states and any minimum on a route weren't tested so. The cations are in one fixed quasi-random arrangement. Coordinations are Hoppe's effective ones, with their weighted bond lengths. The dopants' and vacancies' sites aren't searched again in the reversed state, so it can differ in energy. Uniform reversal is a climbing elastic band on which the rows of anions along c are held in step, as is the ions' net shift along a and b. The atoms are otherwise free. A barrier is its top over the starting state. That top wasn't tested for a second unstable direction, so a lower way may lie beside it. The polarisation is half the charge that a reversal moves along c, by Berry phases. Those phases, and the images' and the reversed state's energies, are at (¼, ¼, ¼). The steepest slope is the field along c at which the band's own path would run downhill throughout. Nothing is relaxed in a field, so it only estimates the intrinsic coercive field. Real films switch by nuclei and moving walls, at lower fields. The free path holds no atoms, and its barrier depends on the cell's size. It was searched with PET-MAD, on which its way between the saddles rests. The other methods have only the saddle that is highest in the main one.", "known_errors": ["The checks against measurements give mean differences, for r²SCAN+rVV10 unless another method is named. Our marks were set beforehand. A value's is in brackets, and changes between compositions or stresses have to be within 50% of their size, with 80% going the right way.", "The polarisation by the tetragonal route, against spontaneous ones inferred from Y-doped HfO2 films: 12% off on 3 values (mark 20%). This met our marks.", "That polarisation, against √3 times the remanent one of (111) HfO2 films with Ce, Y or Zr: 2.1 times as large on 5 values (mark 20%); the changes are 46% off; 2 of 2 go the right way. This missed our marks. A remanent value counts only the part of a film that is polar and switches.", "The steepest slope of a uniform reversal's energy against its polarisation, on the route where it's least, against the coercive fields along c of (111) HfO2 films with Ce, Y or Zr: 7.7 times as large on 5 values (mark 50%). This missed our marks. Films switch by nuclei and moving walls.", "Barriers have no measured values. Other dopants weren't checked, nor the effects of vacancies or strain.", "VASP's r²SCAN+rVV10 differs by 4% on 22 barriers (of 74 meV per formula unit on average).", "In undoped crystals, on 24 barriers (of 106 meV per formula unit on average), the differences from the RPA are 5% for r²SCAN+rVV10, 7% for r²SCAN, 5% for PBEsol, 9% for LDA and 12% for HSE06.", "The free path is searched twice, the second time harder, and the lower sound one is kept. ", "Our DFT code warns that the Berry phases' mesh is coarse, but 2×2×4 k-points changed 15 polarisations by 0.3% at most.", "Another quasi-random arrangement of the dopants changed 48 uniform barriers by 11% on average, and 37 meV per formula unit at most."], "doubts": ["Some of these results are doubtful; see the notes after them."], "starting_state": {"r²SCAN+rVV10": {"a_b_c_A": [5.274, 5.048, 5.005], "angles_deg": [90.3, 90.0, 90.0], "volume_per_cation_site_A3": 33.31, "by_element": {"Ti": {"coordination": 5.6, "bond_A": 2.003, "bader_charge_e": 2.36}, "Hf": {"coordination": 6.7, "bond_A": 2.135, "bader_charge_e": 2.73}, "O": {"coordination": 3.3, "bond_A": 2.125, "bader_charge_e": -1.35}}, "mean_anion_shifts_from_fluorite_A": {"tetragonal_along_a": 0.369, "polar_along_c": 0.268, "antipolar_along_c": 0.275}, "mean_stress_in_the_plane_GPa": 4.2}, "gap_eV": {"r²SCAN+rVV10": 3.38, "HSE06": 4.66}}, "uniform_reversal": {"by the tetragonal structure": {"motion": "The threefold oxygens go back through their fluorite sites, and the same layers end polar.", "barrier_meV_per_formula_unit": null, "polarisation_uC_per_cm2": {"r²SCAN+rVV10": 49.4, "r²SCAN": 46.1, "PBEsol": 50.1, "LDA": 54.1}, "reversed_state's_energy_meV_per_formula_unit": {"r²SCAN+rVV10": 2.1, "r²SCAN": 2.5, "PBEsol": 2.0, "LDA": 1.9}, "no_field": "The r²SCAN+rVV10 band left this route.", "r²SCAN+rVV10": {"tetragonal_minimum": "none, so the band may pass by other structures", "note": "A structure on the way lies below both polar states, so they're only metastable against it.", "anions'_mean_travel_against_the_cations_A": 0.539, "effective_charge_of_an_anion_over_that_travel_e": -1.91, "images": {"charge_switched_uC_per_cm2": [0.0, 4.6, 9.9, 15.7, 20.7, 28.4, 36.1, 42.2, 46.6, 49.5, 49.5, 49.5, 49.3, 49.0, 49.0, 48.9, 48.8, 48.8, 48.7, 47.9, 55.0, 64.3, 74.8, 84.0, 90.1, 94.8, 98.9], "energy_meV_per_formula_unit": [0.0, 9.3, 19.4, 16.9, 8.5, 21.8, 20.6, -0.4, -23.2, -18.9, 4.7, 34.3, 53.1, 60.5, 60.5, 60.6, 54.9, 36.0, -0.8, -27.2, -5.1, 25.1, 18.3, 17.3, 21.9, 10.8, 2.1], "largest_force_left_eV_per_A": 0.08}}, "top": {"r²SCAN+rVV10": {"a_b_c_A": [5.274, 5.048, 5.039], "angles_deg": [89.9, 85.4, 90.0], "volume_per_cation_site_A3": 33.43, "by_element": {"Ti": {"coordination": 4.2, "bond_A": 1.889, "bader_charge_e": 2.33}, "Hf": {"coordination": 6.3, "bond_A": 2.115, "bader_charge_e": 2.73}, "O": {"coordination": 3.1, "bond_A": 2.104, "bader_charge_e": -1.35}}, "mean_anion_shifts_from_fluorite_A": {"tetragonal_along_a": 0.331, "polar_along_c": 0.001, "antipolar_along_c": -0.015}, "mean_stress_in_the_plane_GPa": 0.6}, "gap_eV": {"r²SCAN+rVV10": 3.8, "HSE06": 5.11}}}, "with the layers changing roles": {"motion": "The spacer layers turn polar as the polar ones turn into spacers. Halfway is the Pbcn structure, or the tetragonal one where the antipolar shift vanishes.", "barrier_meV_per_formula_unit": {"r²SCAN+rVV10": 35.1, "r²SCAN": 12.3, "LDA": 41.2, "HSE06": 20.1}, "HSE06_along_the_band": {"about": "The r²SCAN+rVV10 top is image 5, where the start is 0. HSE06 was run on each inner image whose r²SCAN+rVV10 energy over the start is positive and exceeds 80% of HSE06's at that top, and its highest counts as its top. Its own path wasn't relaxed.", "energy_by_image_meV_per_formula_unit": {"3": 15.1, "4": 20.1, "5": 20.0, "6": 14.2, "7": 1.8, "15": 1.5, "16": 14.2, "17": 19.8, "18": 19.6, "19": 14.9}}, "polarisation_uC_per_cm2": {"r²SCAN+rVV10": 49.1, "r²SCAN": 45.8, "PBEsol": 49.8, "LDA": 54.0}, "steepest_slope_as_a_field_there_and_back_MV_per_cm": {"r²SCAN+rVV10": [31.6, 28.3], "r²SCAN": [27.1, 26.1], "LDA": [36.4, 33.2]}, "reversed_state's_energy_meV_per_formula_unit": {"r²SCAN+rVV10": 0.0, "r²SCAN": 0.0, "PBEsol": 0.0, "LDA": 0.0}, "no_field": "In PBEsol the band takes another way, or is too irregular for one.", "antipolar_shift_near_halfway_A": {"r²SCAN+rVV10": 0.29, "r²SCAN": 0.27, "PBEsol": 0.29, "LDA": 0.29}, "r²SCAN+rVV10": {"note": "A structure on the way lies below both polar states, so they're only metastable against it.", "anions'_mean_travel_against_the_cations_A": 0.535, "effective_charge_of_an_anion_over_that_travel_e": -1.91, "images": {"charge_switched_uC_per_cm2": [0.0, 3.4, 7.9, 13.0, 18.7, 25.0, 31.0, 36.7, 41.9, 46.2, 48.6, 49.5, 49.8, 52.0, 56.3, 61.5, 67.3, 73.3, 79.0, 84.6, 90.0, 94.6, 98.1], "energy_meV_per_formula_unit": [0.0, 5.4, 15.0, 25.0, 32.8, 35.2, 31.5, 20.7, 1.6, -20.2, -34.8, -39.2, -34.2, -20.4, 1.6, 20.5, 31.5, 35.1, 32.4, 24.8, 15.6, 5.5, 0.0], "largest_force_left_eV_per_A": 0.08}}, "top": {"r²SCAN+rVV10": {"a_b_c_A": [5.274, 5.048, 5.074], "angles_deg": [90.4, 85.6, 90.0], "volume_per_cation_site_A3": 33.67, "by_element": {"Ti": {"coordination": 5.4, "bond_A": 1.966, "bader_charge_e": 2.36}, "Hf": {"coordination": 6.4, "bond_A": 2.111, "bader_charge_e": 2.73}, "O": {"coordination": 3.2, "bond_A": 2.102, "bader_charge_e": -1.35}}, "mean_anion_shifts_from_fluorite_A": {"tetragonal_along_a": 0.389, "polar_along_c": 0.132, "antipolar_along_c": 0.239}, "mean_stress_in_the_plane_GPa": -1.0}, "gap_eV": {"r²SCAN+rVV10": 3.25, "HSE06": 4.54}}}, "across the cation planes": {"motion": "The threefold oxygens go on through a plane of cations, by the Pbcm structure. That moves charge the opposite way to the other two routes.", "barrier_meV_per_formula_unit": {"r²SCAN+rVV10": 159.6, "r²SCAN": 178.1, "PBEsol": 160.4, "LDA": 151.6, "HSE06": 193.3}, "polarisation_uC_per_cm2": {"r²SCAN+rVV10": 71.3, "r²SCAN": 73.7, "PBEsol": 70.6, "LDA": 68.6}, "steepest_slope_as_a_field_there_and_back_MV_per_cm": {"r²SCAN+rVV10": [16.5, 16.5], "r²SCAN": [17.4, 17.4], "PBEsol": [16.9, 16.9], "LDA": [17.3, 17.0]}, "reversed_state's_energy_meV_per_formula_unit": {"r²SCAN+rVV10": 0.1, "r²SCAN": 0.1, "PBEsol": 0.1, "LDA": 0.1}, "r²SCAN+rVV10": {"anions'_mean_travel_against_the_cations_A": 0.716, "effective_charge_of_an_anion_over_that_travel_e": -2.07, "images": {"charge_switched_uC_per_cm2": [0.0, 8.7, 20.1, 35.0, 52.4, 71.2, 90.3, 107.9, 122.7, 133.9, 142.6], "energy_meV_per_formula_unit": [0.0, 9.8, 42.6, 93.2, 140.0, 159.5, 139.3, 91.7, 41.4, 9.5, 0.1], "largest_force_left_eV_per_A": 0.03}}, "top": {"r²SCAN+rVV10": {"a_b_c_A": [5.274, 5.048, 4.862], "angles_deg": [90.1, 90.0, 90.0], "volume_per_cation_site_A3": 32.36, "by_element": {"Ti": {"coordination": 5.5, "bond_A": 1.991, "bader_charge_e": 2.34}, "Hf": {"coordination": 6.3, "bond_A": 2.131, "bader_charge_e": 2.72}, "O": {"coordination": 3.1, "bond_A": 2.108, "bader_charge_e": -1.35}}, "mean_anion_shifts_from_fluorite_A": {"tetragonal_along_a": 0.367, "polar_along_c": 0.607, "antipolar_along_c": 0.607}, "mean_stress_in_the_plane_GPa": 5.5}, "gap_eV": {"r²SCAN+rVV10": 3.38, "HSE06": 4.65}}}}, "easiest_uniform_route": {"r²SCAN+rVV10": "with the layers changing roles", "r²SCAN": "with the layers changing roles", "LDA": "with the layers changing roles", "HSE06": "with the layers changing roles"}, "lowest_free_path_found": {"search": "PET-MAD relaxed 14 paths, towards 3 reversed states. The one that was kept, by its r²SCAN+rVV10 top, began as the route with the layers changing roles, taken as a moving front. It has 4 high summits in PET-MAD, of which r²SCAN+rVV10 refined 2.", "barrier_meV_per_formula_unit": {"r²SCAN+rVV10": 22.3, "r²SCAN": 7.0, "PBEsol": 12.7, "LDA": 26.8, "HSE06": 5.6}, "PET-MAD": {"deepest_well_on_the_way_under_both_polar_states_meV_per_formula_unit": 50}, "r²SCAN+rVV10": {"barrier_eV_per_cell": 0.71, "barrier_over_the_lowest_uniform_one": 0.64, "rows_of_oxygen_at_the_top": {"under a fifth of the way": 0, "on their way": 16, "over four fifths of the way": 0}}, "top": {"r²SCAN+rVV10": {"a_b_c_A": [5.274, 5.048, 5.092], "angles_deg": [90.5, 84.1, 90.0], "volume_per_cation_site_A3": 33.72, "by_element": {"Ti": {"coordination": 5.3, "bond_A": 1.964, "bader_charge_e": 2.36}, "Hf": {"coordination": 6.4, "bond_A": 2.111, "bader_charge_e": 2.73}, "O": {"coordination": 3.2, "bond_A": 2.104, "bader_charge_e": -1.35}}, "mean_anion_shifts_from_fluorite_A": {"tetragonal_along_a": 0.406, "polar_along_c": -0.098, "antipolar_along_c": 0.268}, "mean_stress_in_the_plane_GPa": -2.0}, "gap_eV": {"r²SCAN+rVV10": 3.5, "HSE06": 4.79}}}, "changes": {"from": "HfO2 with Ti on 6.25% of the cation sites, as a (001) film at 0% biaxial strain", "the barrier to uniform reversal with the layers changing roles, in meV per formula unit": {"r²SCAN+rVV10": -16.7, "LDA": -14.2, "HSE06": -12.4, "methods_agree_on_the_sign": "yes among these, but there is no value in PBEsol"}, "the barrier to uniform reversal across the cation planes, in meV per formula unit": {"r²SCAN+rVV10": 4.4, "r²SCAN": 8.6, "PBEsol": 4.1, "LDA": -0.1, "HSE06": 9.7, "methods_agree_on_the_sign": "too close to tell"}, "the barrier on the lowest free path found, in meV per formula unit": {"r²SCAN+rVV10": -13.7, "PBEsol": -19.7, "LDA": -7.6, "methods_agree_on_the_sign": "yes", "note": "The two paths lead to different reversed states, by different routes, which the methods can rank differently."}, "the polarisation that reverses by the tetragonal structure, in μC/cm²": {"r²SCAN+rVV10": -4.6, "r²SCAN": -5.3, "PBEsol": -4.5, "LDA": -3.5, "methods_agree_on_the_sign": "yes"}, "the polarisation that reverses across the cation planes, in μC/cm²": {"r²SCAN+rVV10": 2.5, "r²SCAN": 2.9, "PBEsol": 2.2, "LDA": 1.1, "methods_agree_on_the_sign": "yes"}}, "r²SCAN+rVV10_structure_at_the_top_with_the_layers_changing_roles": {"cell_A": [[10.549, 0.0, 0.0], [0.0, 10.097, 0.0], [0.784, -0.073, 10.117]], "fractional_positions": {"Ti": "0.0261 0.9867 0.0114; 0.2363 0.5128 0.2663", "Hf": "0.0164 0.0026 0.5077; 0.9933 0.2301 0.2475; 0.9710 0.2385 0.7544; 0.0251 0.4917 0.0179; 0.0116 0.4958 0.5113; 0.9920 0.7348 0.2540; 0.9774 0.7405 0.7533; 0.2406 0.0141 0.2509; 0.2228 0.0147 0.7565; 0.2661 0.2717 0.0295; 0.2658 0.2461 0.5067; 0.2258 0.5144 0.7493; 0.2681 0.7558 0.0185; 0.2627 0.7528 0.5104; 0.5142 0.9871 0.0230; 0.5158 0.0035 0.5057; 0.4943 0.2389 0.2542; 0.4696 0.2380 0.7570; 0.5209 0.4975 0.0158; 0.5165 0.4926 0.5163; 0.4904 0.7345 0.2555; 0.4748 0.7392 0.7499; 0.7446 0.0108 0.2499; 0.7196 0.0152 0.7539; 0.7656 0.2642 0.0205; 0.7685 0.2449 0.5053; 0.7417 0.5125 0.2570; 0.7279 0.5161 0.7513; 0.7677 0.7608 0.0194; 0.7664 0.7552 0.5124", "O": "0.1438 0.1314 0.1237; 0.1143 0.1400 0.3786; 0.1320 0.1454 0.6313; 0.0599 0.1053 0.8752; 0.1069 0.3824 0.1657; 0.1891 0.4063 0.4190; 0.0733 0.4006 0.6727; 0.1830 0.4011 0.9162; 0.1506 0.6268 0.1326; 0.1006 0.6257 0.3747; 0.1319 0.6425 0.6252; 0.0806 0.6261 0.8757; 0.0988 0.8870 0.1654; 0.1845 0.9030 0.4165; 0.0744 0.9005 0.6676; 0.1808 0.9023 0.9246; 0.3926 0.1267 0.1246; 0.3637 0.1101 0.3757; 0.3809 0.1086 0.6270; 0.3108 0.1475 0.8715; 0.3489 0.3770 0.1827; 0.4369 0.3429 0.4230; 0.3264 0.3562 0.6642; 0.4310 0.3541 0.9267; 0.3989 0.6262 0.1191; 0.3430 0.6189 0.3660; 0.3828 0.6120 0.6203; 0.3291 0.6314 0.8697; 0.3550 0.8703 0.1640; 0.4346 0.8445 0.4246; 0.3205 0.8521 0.6732; 0.4280 0.8536 0.9168; 0.6443 0.1310 0.1235; 0.6141 0.1378 0.3743; 0.6313 0.1449 0.6256; 0.5627 0.1107 0.8704; 0.6047 0.3851 0.1630; 0.6865 0.4004 0.4230; 0.5738 0.4006 0.6780; 0.6846 0.4043 0.9185; 0.6469 0.6330 0.1264; 0.5974 0.6240 0.3738; 0.6346 0.6410 0.6231; 0.5799 0.6243 0.8703; 0.6002 0.8866 0.1720; 0.6852 0.9045 0.4205; 0.5732 0.8993 0.6665; 0.6810 0.9016 0.9233; 0.8984 0.1048 0.1167; 0.8648 0.1097 0.3724; 0.8822 0.1098 0.6241; 0.8121 0.1476 0.8638; 0.8514 0.3553 0.1758; 0.9383 0.3435 0.4171; 0.8279 0.3566 0.6630; 0.9323 0.3534 0.9235; 0.8961 0.6116 0.1257; 0.8519 0.6186 0.3772; 0.8850 0.6137 0.6259; 0.8298 0.6389 0.8704; 0.8450 0.8513 0.1770; 0.9374 0.8473 0.4217; 0.8246 0.8554 0.6723; 0.9345 0.8623 0.9259"}}, "notes_on_the_results": {"doubts": ["In r²SCAN+rVV10 the band by the tetragonal structure falls into another phase, and has its top between two forms of that, so its top (60.4 meV per formula unit) isn't counted as this route's barrier, and nor are the other methods'.", "In r²SCAN+rVV10 the band with the layers changing roles passes through a structure 39 meV per formula unit below both polar states. The barrier that is given counts from the start, and the climb out of that structure is larger.", "In PBEsol the band with the layers changing roles settled on another way than in r²SCAN+rVV10, so its top (17.5 meV per formula unit) isn't counted as this route's barrier.", "In PET-MAD the free path passes through a structure 50 meV per formula unit below both polar states. The barrier that is given counts from the start, and the climb out of that structure is larger.", "On the free path HSE06 has only a point at the r²SCAN+rVV10 top, and is much lower there. Its own top may lie elsewhere on that path and be higher.", "The free path's top lies at 0.38 eV a cell in PET-MAD and 0.72 in r²SCAN+rVV10, where an atom has moved 0.09 Å from the path. So the search is a poor guide here, and it wasn't tested that this saddle still joins the two states."]}, "run_times": ["tighter r²SCAN+rVV10 relaxations of the phases in our DFT code, 6 runs (96 atoms): 58 to 371 s each on 8 vCPUs (AMD EPYC, Intel Xeon).", "one route's r²SCAN+rVV10 relaxations and elastic bands in our DFT code, with starts and steps from PET-MAD, 3 runs (96 atoms): 1,969 to 7,094 s each on 8 vCPUs (Intel Xeon).", "a search for paths with PET-MAD, and its r²SCAN+rVV10 saddles in our DFT code, 2 runs (96 atoms): 1,062 to 2,953 s each on 16 vCPUs (AMD EPYC, Intel Xeon).", "r²SCAN+rVV10 single points in our DFT code, with a search for lower electronic states and Bader charges (96 atoms): 2,952 s on 8 vCPUs (Intel Xeon).", "the phases, bands and saddle relaxed again in r²SCAN, in our DFT code, with steps from PET-MAD (96 atoms): 7,558 s on 8 vCPUs (Intel Xeon).", "tighter r²SCAN relaxations of the phases in our DFT code (96 atoms): 331 s on 8 vCPUs (AMD EPYC).", "r²SCAN single points in our DFT code, with a search for lower electronic states (96 atoms): 1,071 s on 8 vCPUs (AMD EPYC).", "the phases, bands and saddle relaxed again in PBEsol, in our DFT code, with steps from PET-MAD (96 atoms): 6,967 s on 8 vCPUs (Intel Xeon).", "tighter PBEsol relaxations of the phases in our DFT code (96 atoms): 308 s on 8 vCPUs (AMD EPYC).", "PBEsol single points in our DFT code, with a search for lower electronic states (96 atoms): 252 s on 8 vCPUs (AMD EPYC).", "the phases, bands and saddle relaxed again in LDA, in our DFT code, with steps from PET-MAD (96 atoms): 2,956 s on 8 vCPUs (Intel Xeon).", "tighter LDA relaxations of the phases in our DFT code (96 atoms): 224 s on 8 vCPUs (AMD EPYC).", "LDA single points in our DFT code, with a search for lower electronic states (96 atoms): 334 s on 8 vCPUs (Intel Xeon).", "HSE06 single points in our DFT code, with a search for lower electronic states, 2 runs (96 atoms): 78 to 113 s each on one H100.", "r²SCAN+rVV10 single points in our DFT code, with a search for lower electronic states and Berry phases (96 atoms): 5,336 s on 8 vCPUs (Intel Xeon).", "r²SCAN single points in our DFT code, with a search for lower electronic states and Berry phases (96 atoms): 5,937 s on 8 vCPUs (AMD EPYC 9755).", "PBEsol single points in our DFT code, with a search for lower electronic states and Berry phases (96 atoms): 1,612 s on 8 vCPUs (Intel Xeon).", "LDA single points in our DFT code, with a search for lower electronic states and Berry phases (96 atoms): 874 s on 8 vCPUs (AMD EPYC)."]}